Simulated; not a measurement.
{"formula": "Li2Pd3P", "space_group": "R-3m", "property": "orbital make-up of the electronic states", "method": {"name": "r²SCAN, with Löwdin's projections of the states", "program": "our DFT code", "known_error": "In our tests on 61 crystals, our DFT code and VASP agreed within 0.05 eV on a centre and 1 point on a share nine times in ten, but another choice of orbitals often changes a share by 10 to 60% of itself, and typically moves a centre by 0.1 eV, or by 0.3 for an early metal's d and 0.7 for a metal's p."}, "notes": ["Our DFT code projects the states on free atoms' orbitals, made orthogonal by Löwdin's method, and our own script averages over energy, so counts and shares are approximate.", "A shell's centre is the mean energy of the middle 80% of its filled states, over all its element's atoms, and its marks are the means around their 10% and 90% points. Its count includes its share of the bonds, so a formally empty shell has one too.", "Energies are from the Fermi level, and states are counted down to −12 eV, or −17 for P 3p. A shell may have gaps between its marks, so its centre is a mean and needn't be a level. Weight in a distant band can pull a mark far out, and the centre too.", "Densities of states are of both spins, and are converged to about 5%, except beside narrow peaks and in dips. Those at the Fermi level are averaged over about 0.1 eV, so beside a steep edge they take in its tail.", "The rest of the states lies in shells that aren't named, such as most elements' outer s, or in no orbital, as between the atoms. Most metals' empty p shells aren't projected on, so their neighbours' counts and shares take in part of that weight."], "values": {"filled_shells": {"Pd 4d": {"electrons_per_atom": 9.4, "centre_eV": -2.99, "lower_mark_eV": -5.0, "upper_mark_eV": -1.4}, "P 3p": {"electrons_per_atom": 3.8, "centre_eV": -4.24, "lower_mark_eV": -6.6, "upper_mark_eV": -0.6}}, "states_at_the_fermi_level_per_eV_per_atom": 0.29, "mean_states_per_eV_per_atom_in_ranges_from_the_fermi_level": {"−1.5 to 0 eV": 0.42, "−0.3 to 0 eV": 0.41, "0 to 0.3 eV": 0.24, "0 to 1.5 eV": 0.21}, "shares_at_the_fermi_level_percent": {"Pd 4d": 49, "P 3p": 26, "the rest": 24}, "states_at_the_fermi_level_per_eV_per_atom_of_its_element": {"Pd 4d": 0.29, "P 3p": 0.46}}, "structure": {"cell": {"a": 5.415, "c": 10.739}, "sites": [["Li", "6c", 0, 0, 0.3752], ["Pd", "9d", 0.5, 0, 0.5], ["P", "3a", 0, 0, 0]], "relaxed_in": "r²SCAN", "starting_structure": "a calculated one from the Open Quantum Materials Database"}, "ground_state": {"method": "r²SCAN", "program": "our DFT code", "energy_above_hull_meV_per_atom": 45, "magnetic_order": "none"}, "notes_on_the_results": {"notes": ["Within 1.5 eV of the Fermi level the density of states, per eV and atom and averaged over about 0.1 eV, is highest (0.77) at the lower end of that range. Within 1.5 eV of the Fermi level it is lowest (0.14) at +0.95 eV.", "The remaining notes are on the crystal's structure and ground state.", "The crystal lies 45 meV per atom above another structure of this formula, one built by analogy with a form of Li₂Pd₃B, in space group P4_332."]}, "run_times": {"this_property": ["Our DFT code, r²SCAN single point with density of states (6 atoms, 8×8×8 k-mesh, 15×15×15 k-mesh for the density of states): 27 s on 4 vCPUs (Intel Xeon)."]}}